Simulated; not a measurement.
{"series": "Cd through openings in graphene", "what_changes": "the opening", "about": "These values are gathered from the members' own records, and the series may have further members that aren't given here. A pair of members is compared in the methods that have both. The methods disagree on it if two put it in opposite orders, each by more than any stated margin, and it's otherwise too close to tell if one is within that margin. Signs are counted likewise. A percentage is null where the mean size is within the margin. Agreement between methods doesn't show that they're right.", "quantities": [{"quantity": "the barrier for one neutral atom to pass through, from where it lands on the upper face (0 where it falls into the opening; a low one can hide a deep trap, as it leaves out the energy to get away), in eV", "methods_and_checks": ["Plane-wave PAW DFT in our DFT code, on a neutral, free-standing sheet. r²SCAN+rVV10 (in TaS₂ and NbS₂, rev-vdW-DF2) relaxed the minima and paths, which the learned potential PET-MAD-S 1.6 proposed, and the other functionals are single points at its structures. The barriers are unchecked, as we found no measured one for a metal's passage through a known opening. Against related measurements, mostly on supported sheets or bulk crystals, r²SCAN+rVV10 missed two of our marks. Taking a top under the free atom's energy plus 0.3 eV as passable, it gave 4 of 5 reported outcomes (3 of them inferred with DFT's help), but not the only one that was blocked, Au at bilayer silica. For K on graphene it gave a binding 46% (0.46 eV) stronger, and a height just over 7% lower, than those on graphite, against marks of 25% and 7%. It met our marks on 6 bond lengths in graphene's holes (1.2% off on average; 4 are EXAFS fits of N-doped carbon powders) and on adatoms' sites and magnetism (5 of 6 right, but not Co's site). The search can miss a lower path or minimum. A second one, with other random starts and twice the effort, moved 5 of 58 random cases' barriers by over 0.1 eV: one down by 0.4 eV (53%), and four up by 8 to 14%. Another learned potential led DFT to a barrier over 0.1 eV lower in 2 of 27 (by 4 to 5%), and to such a deeper minimum in 1 of 28 (by 7% of its binding). Cells about twice as large moved 10 barriers by 0.05 eV on average (1.5% of their mean, but 45% of the smallest), and their binding energies by up to 7%, though the cases that depend most on the k-mesh weren't among them. In 4 cases VASP, on the same structures, differed by up to 0.02 eV in the barrier (at most 8%) and up to 0.13 eV in the binding energy (29% of that one)."], "members": [{"member": "a 21.8° tilt boundary of pentagons and heptagons", "r²SCAN+rVV10": 9.7, "HSE06+rVV10": 10.29, "rev-vdW-DF2": 9.6, "RPBE": 9.62}, {"member": "no defect", "r²SCAN+rVV10": 12.85, "HSE06+rVV10": 13.5, "rev-vdW-DF2": 12.65, "RPBE": 12.71}, {"member": "a single C vacancy", "r²SCAN+rVV10": 4.11, "HSE06+rVV10": 4.1, "rev-vdW-DF2": 4.26, "RPBE": 4.61}, {"member": "a single C vacancy whose 3 rim atoms are replaced by N", "r²SCAN+rVV10": 4.81, "HSE06+rVV10": 4.77, "rev-vdW-DF2": 4.67, "RPBE": 4.9}, {"member": "a divacancy", "note": "A trap lies on the path, out of which the atom has to climb about 2.0 eV in r²SCAN+rVV10, more than the barrier from above.", "r²SCAN+rVV10": 0.9, "HSE06+rVV10": 1.16, "rev-vdW-DF2": 1.34, "RPBE": 1.71}, {"member": "a divacancy rebuilt as three pentagons and three heptagons", "r²SCAN+rVV10": 6.93, "HSE06+rVV10": 7.07, "rev-vdW-DF2": 7.27, "RPBE": 7.7}, {"member": "a divacancy whose 4 rim atoms are replaced by N", "note": "In r²SCAN+rVV10 the opening holds the atom 1.9 eV more tightly than the perfect sheet does, so getting away costs more than passing.", "r²SCAN+rVV10": 0.72, "HSE06+rVV10": 0.68, "rev-vdW-DF2": 0.79, "RPBE": 0.91}, {"member": "a divacancy whose 4 rim atoms are replaced by N and O in turn", "note": "The finer k-mesh moved r²SCAN+rVV10's binding energy from 0.35 to 0.26 eV, so it probably depends on the cell's size too.", "r²SCAN+rVV10": 1.31, "HSE06+rVV10": 1.19, "rev-vdW-DF2": 1.33, "RPBE": 1.53}, {"member": "a divacancy whose 4 rim atoms are replaced by O", "r²SCAN+rVV10": 2.74, "HSE06+rVV10": 3.09, "rev-vdW-DF2": 2.91, "RPBE": 2.91}, {"member": "a divacancy whose 4 rim atoms each carry one H", "r²SCAN+rVV10": 3.9, "HSE06+rVV10": 4.04, "rev-vdW-DF2": 4.1, "RPBE": 4.24}, {"member": "a trivacancy", "note": "A trap lies on the path, out of which the atom has to climb about 0.4 eV in r²SCAN+rVV10, more than the barrier from above. In r²SCAN+rVV10 the opening holds the atom 1.2 eV more tightly than the perfect sheet does, so getting away costs more than passing.", "r²SCAN+rVV10": 0.05, "HSE06+rVV10": 0.15, "rev-vdW-DF2": 0.09, "RPBE": 0.19}, {"member": "a four-atom hole (one C and its three neighbours)", "note": "The program couldn't confirm that the top is a first-order saddle.", "r²SCAN+rVV10": 1.22, "HSE06+rVV10": 1.33, "rev-vdW-DF2": 1.96, "RPBE": 2.46}, {"member": "a four-atom hole (one C and its three neighbours) whose 6 rim atoms each carry one H", "note": "In r²SCAN+rVV10 the cell's moment is 2 μB at the upper landing and 0 at the top, so the barrier assumes that the spin changes freely on the way.", "r²SCAN+rVV10": 2.49, "HSE06+rVV10": 2.61, "rev-vdW-DF2": 2.52, "RPBE": 2.73}, {"member": "a six-atom hole (one ring)", "note": "From above the atom relaxes as far as it does from below, so no barrier was found on the way in. What holds it back is the depth of its minimum. In r²SCAN+rVV10 the opening holds the atom 3.1 eV more tightly than the perfect sheet does, so getting away costs more than passing.", "r²SCAN+rVV10": 0.0}, {"member": "a six-atom hole (one ring) whose 6 rim atoms are replaced by N", "note": "From above the atom relaxes as far as it does from below, so no barrier was found on the way in. What holds it back is the depth of its minimum. Another drop stopped further out, at a height of 3.4 Å and 1.7 eV higher in r²SCAN+rVV10, and the hop in from there wasn't climbed. In r²SCAN+rVV10 the opening holds the atom 1.7 eV more tightly than the perfect sheet does, so getting away costs more than passing.", "r²SCAN+rVV10": 0.0}, {"member": "a six-atom hole (one ring) whose 6 rim atoms are replaced by O", "r²SCAN+rVV10": 0.63, "HSE06+rVV10": 0.7, "rev-vdW-DF2": 0.75, "RPBE": 1.15}, {"member": "a six-atom hole (one ring) whose 6 rim atoms each carry one F", "r²SCAN+rVV10": 2.59, "HSE06+rVV10": 3.08, "rev-vdW-DF2": 3.07, "RPBE": 3.6}, {"member": "a six-atom hole (one ring) whose 6 rim atoms each carry one H", "r²SCAN+rVV10": 2.56, "HSE06+rVV10": 2.81, "rev-vdW-DF2": 2.56, "RPBE": 2.71}], "agreement": {"margin": 0.1, "all methods": {"on_each_member's_sign": {"agree": 15, "disagree": 0, "too_close_to_tell": 1}, "on_each_pair's_order": {"agree": 112, "disagree": 2, "too_close_to_tell": 6}}, "HSE06+rVV10 against r²SCAN+rVV10": {"on_each_member's_sign": {"agree": 15, "disagree": 0, "too_close_to_tell": 1}, "on_each_pair's_order": {"agree": 112, "disagree": 0, "too_close_to_tell": 8}, "mean_difference": 0.191, "mean_absolute_difference_as_percent_of_the_mean_size": 6.1, "mean_absolute_difference_in_changes_between_members_as_percent_of_their_mean_size": 6.9}, "rev-vdW-DF2 against r²SCAN+rVV10": {"on_each_member's_sign": {"agree": 15, "disagree": 0, "too_close_to_tell": 1}, "on_each_pair's_order": {"agree": 113, "disagree": 1, "too_close_to_tell": 6}, "mean_difference": 0.148, "mean_absolute_difference_as_percent_of_the_mean_size": 5.6, "mean_absolute_difference_in_changes_between_members_as_percent_of_their_mean_size": 7.5}, "RPBE against r²SCAN+rVV10": {"on_each_member's_sign": {"agree": 15, "disagree": 0, "too_close_to_tell": 1}, "on_each_pair's_order": {"agree": 113, "disagree": 2, "too_close_to_tell": 5}, "mean_difference": 0.386, "mean_absolute_difference_as_percent_of_the_mean_size": 11.5, "mean_absolute_difference_in_changes_between_members_as_percent_of_their_mean_size": 11.9}}}, {"quantity": "the atom's binding energy in the deepest minimum that was found at the opening with the sheet's atoms in their places, from the free atom (positive where it binds), in eV", "methods_and_checks": ["Plane-wave PAW DFT in our DFT code, on a neutral, free-standing sheet. r²SCAN+rVV10 (in TaS₂ and NbS₂, rev-vdW-DF2) relaxed the minima and paths, which the learned potential PET-MAD-S 1.6 proposed, and the other functionals are single points at its structures. The barriers are unchecked, as we found no measured one for a metal's passage through a known opening. Against related measurements, mostly on supported sheets or bulk crystals, r²SCAN+rVV10 missed two of our marks. Taking a top under the free atom's energy plus 0.3 eV as passable, it gave 4 of 5 reported outcomes (3 of them inferred with DFT's help), but not the only one that was blocked, Au at bilayer silica. For K on graphene it gave a binding 46% (0.46 eV) stronger, and a height just over 7% lower, than those on graphite, against marks of 25% and 7%. It met our marks on 6 bond lengths in graphene's holes (1.2% off on average; 4 are EXAFS fits of N-doped carbon powders) and on adatoms' sites and magnetism (5 of 6 right, but not Co's site). The search can miss a lower path or minimum. A second one, with other random starts and twice the effort, moved 5 of 58 random cases' barriers by over 0.1 eV: one down by 0.4 eV (53%), and four up by 8 to 14%. Another learned potential led DFT to a barrier over 0.1 eV lower in 2 of 27 (by 4 to 5%), and to such a deeper minimum in 1 of 28 (by 7% of its binding). Cells about twice as large moved 10 barriers by 0.05 eV on average (1.5% of their mean, but 45% of the smallest), and their binding energies by up to 7%, though the cases that depend most on the k-mesh weren't among them. In 4 cases VASP, on the same structures, differed by up to 0.02 eV in the barrier (at most 8%) and up to 0.13 eV in the binding energy (29% of that one)."], "members": [{"member": "a 21.8° tilt boundary of pentagons and heptagons", "r²SCAN+rVV10": 0.18, "HSE06+rVV10": 0.18, "rev-vdW-DF2": 0.14, "RPBE": -0.11}, {"member": "no defect", "r²SCAN+rVV10": 0.18, "HSE06+rVV10": 0.18, "rev-vdW-DF2": 0.14, "RPBE": -0.12}, {"member": "a single C vacancy", "r²SCAN+rVV10": 0.56, "HSE06+rVV10": 0.53, "rev-vdW-DF2": 0.37, "RPBE": -0.03}, {"member": "a single C vacancy whose 3 rim atoms are replaced by N", "r²SCAN+rVV10": 1.39, "HSE06+rVV10": 1.3, "rev-vdW-DF2": 0.87, "RPBE": 0.28}, {"member": "a divacancy", "r²SCAN+rVV10": 1.4, "HSE06+rVV10": 1.29, "rev-vdW-DF2": 0.49, "RPBE": -0.55}, {"member": "a divacancy rebuilt as three pentagons and three heptagons", "r²SCAN+rVV10": 0.19, "HSE06+rVV10": 0.19, "rev-vdW-DF2": 0.14, "RPBE": -0.13}, {"member": "a divacancy whose 4 rim atoms are replaced by N", "r²SCAN+rVV10": 2.09, "HSE06+rVV10": 2.01, "rev-vdW-DF2": 1.53, "RPBE": 0.69}, {"member": "a divacancy whose 4 rim atoms are replaced by N and O in turn", "note": "The finer k-mesh moved r²SCAN+rVV10's binding energy from 0.35 to 0.26 eV, so it probably depends on the cell's size too.", "r²SCAN+rVV10": 0.26, "HSE06+rVV10": 0.06, "rev-vdW-DF2": -0.3, "RPBE": -0.98}, {"member": "a divacancy whose 4 rim atoms are replaced by O", "r²SCAN+rVV10": 0.19, "HSE06+rVV10": 0.17, "rev-vdW-DF2": 0.14, "RPBE": -0.17}, {"member": "a divacancy whose 4 rim atoms each carry one H", "r²SCAN+rVV10": 0.21, "HSE06+rVV10": 0.21, "rev-vdW-DF2": 0.17, "RPBE": -0.14}, {"member": "a trivacancy", "r²SCAN+rVV10": 1.34, "HSE06+rVV10": 1.27, "rev-vdW-DF2": 0.44, "RPBE": -0.59}, {"member": "a four-atom hole (one C and its three neighbours)", "note": "The program couldn't confirm that the top is a first-order saddle.", "r²SCAN+rVV10": 0.2, "HSE06+rVV10": 0.19, "rev-vdW-DF2": 0.15, "RPBE": -0.14}, {"member": "a four-atom hole (one C and its three neighbours) whose 6 rim atoms each carry one H", "r²SCAN+rVV10": 0.22, "HSE06+rVV10": 0.21, "rev-vdW-DF2": 0.17, "RPBE": -0.13}, {"member": "a six-atom hole (one ring)", "r²SCAN+rVV10": 3.24, "HSE06+rVV10": 3.31, "rev-vdW-DF2": 3.45, "RPBE": 2.85}, {"member": "a six-atom hole (one ring) whose 6 rim atoms are replaced by N", "r²SCAN+rVV10": 1.87, "HSE06+rVV10": 1.57, "rev-vdW-DF2": 1.43, "RPBE": 0.9}, {"member": "a six-atom hole (one ring) whose 6 rim atoms are replaced by O", "r²SCAN+rVV10": 0.21, "HSE06+rVV10": 0.2, "rev-vdW-DF2": 0.15, "RPBE": -0.14}, {"member": "a six-atom hole (one ring) whose 6 rim atoms each carry one F", "note": "In r²SCAN+rVV10 a minimum with an atom of the sheet out of its place lies 0.44 eV deeper. In r²SCAN+rVV10 a minimum away from the opening lies 0.07 eV deeper.", "r²SCAN+rVV10": 0.11, "HSE06+rVV10": 0.11, "rev-vdW-DF2": 0.09, "RPBE": -0.07}, {"member": "a six-atom hole (one ring) whose 6 rim atoms each carry one H", "r²SCAN+rVV10": 0.24, "HSE06+rVV10": 0.22, "rev-vdW-DF2": 0.16, "RPBE": -0.14}], "agreement": {"margin": 0.1, "all methods": {"on_each_member's_sign": {"agree": 4, "disagree": 12, "too_close_to_tell": 2}, "on_each_pair's_order": {"agree": 67, "disagree": 24, "too_close_to_tell": 62}}, "HSE06+rVV10 against r²SCAN+rVV10": {"on_each_member's_sign": {"agree": 17, "disagree": 0, "too_close_to_tell": 1}, "on_each_pair's_order": {"agree": 96, "disagree": 0, "too_close_to_tell": 57}, "mean_difference": -0.0489, "mean_absolute_difference_as_percent_of_the_mean_size": 7.2, "mean_absolute_difference_in_changes_between_members_as_percent_of_their_mean_size": 9.5}, "rev-vdW-DF2 against r²SCAN+rVV10": {"on_each_member's_sign": {"agree": 16, "disagree": 1, "too_close_to_tell": 1}, "on_each_pair's_order": {"agree": 93, "disagree": 1, "too_close_to_tell": 59}, "mean_difference": -0.242, "mean_absolute_difference_as_percent_of_the_mean_size": 33.9, "mean_absolute_difference_in_changes_between_members_as_percent_of_their_mean_size": 38.1}, "RPBE against r²SCAN+rVV10": {"on_each_member's_sign": {"agree": 4, "disagree": 12, "too_close_to_tell": 2}, "on_each_pair's_order": {"agree": 67, "disagree": 24, "too_close_to_tell": 62}, "mean_difference": -0.711, "mean_absolute_difference_as_percent_of_the_mean_size": 90.9, "mean_absolute_difference_in_changes_between_members_as_percent_of_their_mean_size": 66.5}}}]}